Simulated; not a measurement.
{"formula": "Li3Y2PuSe6", "space_group": "C2/m", "property": "altermagnetism and spin splitting", "method": {"name": "r²SCAN", "program": "dft", "known_error": "Its classing of a given order agreed with a second analysis for all 137 antiferromagnets in our tests, so it is as sure as the calculated order and structure."}, "notes": ["These values belong to the calculated collinear order, which may well not be the real one, and another order would have others.", "The values leave out spin–orbit coupling.", "The remaining notes are on the crystal's structure and ground state.", "A partly filled 5f shell has several states in r²SCAN, and a calculation can end in one that is up to 0.1 eV per atom above the lowest, with another gap and another ranking of the magnetic orders.", "The moments on plutonium are the spins alone, without the orbital moment, which opposes the spin and is usually as large or larger. The real moments on plutonium, and their order, may be quite different, or they may vanish. With five 5f electrons plutonium's real moment is about 1 μB at most, and with six it is zero, so a larger spin here doesn't mean a larger real moment.", "r²SCAN puts the filled 5f levels of plutonium too high and the empty ones too low, so the real gap may be much wider than r²SCAN's.", "With spin–orbit coupling a gap in r²SCAN is usually too narrow, so it needn't be nearer the real one than the gap without.", "r²SCAN can choose the wrong magnetic order, or give one to a crystal that really has none."], "caution": "The crystal's structure or ground state is in some doubt; see the notes after the results.", "values": {"is_altermagnet": false, "largest_spin_moment_within_a_sphere_μB": 4.81}, "structure": {"cell": {"a": 7.098, "b": 12.325, "c": 6.903, "beta": 110.11}, "sites": [["Li", "2a", 0, 0, 0], ["Li", "4g", 0, 0.3324, 0], ["Y", "4h", 0, 0.1666, 0.5], ["Pu", "2d", 0, 0.5, 0.5], ["Se", "4i", 0.2457, 0, 0.7533], ["Se", "8j", 0.2464, 0.1696, 0.2475]], "relaxed_in": "r²SCAN", "starting_structure": "a calculated one from the Alexandria database"}, "ground_state": {"method": "r²SCAN", "program": "dft", "energy_above_hull_meV_per_atom": 0, "magnetic_order": "antiferromagnetic"}, "notes_on_the_results": {"notes": ["In the calculated order, spins are parallel out to 6.90 Å, and opposed in 2/3 of the Pu–Pu pairs at 7.11 Å and in all at 8.02 Å. The real crystal's pattern can be another.", "It isn't an altermagnet, since a translation takes one spin's atoms to the other's, which makes the two spins' bands the same at every k-point. None of the orders that were searched is one.", "The remaining notes are on the crystal's structure and ground state.", "The ground state's band edges weren't searched for again with spin–orbit coupling, so its gap with that may be too wide."]}}